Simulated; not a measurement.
{"material": "amorphous SiO₂/largely crystalline HfO₂ with an oxide layer of 75% Gd and 25% Zr", "family": "dipole layers between amorphous silica and largely crystalline hafnia", "design": {"dopant": "Zr", "codopant": "Gd", "share": 75}, "added_cations_1e14_per_cm2": {"Gd": 5.44, "Zr": 1.81}, "method": "Learned potentials made this structure. NEP89 quenched the two films, and PET-MAD relaxed them, and then, with every mass set to 25 u, melted the middle of the stack at 5000 K, held it at 3200 K for 4.5 ps, cooled it to 1400 K in 9 ps and then to 100 K, and relaxed it. r²SCAN in VASP at 420 eV (PAW, Γ point, dipole correction) then relaxed it for up to 12 steps, towards 0.12 eV/Å. Atoms tagged 0 stayed where the potentials put them, and those tagged 2 moved as one body. A threshold shift is the vacuum step of a blank, which is the same stack with a layer of HfO₂, less this stack's. The learned potential is poor for open 4f shells, so it melted Y in place of Gd, and only the DFT relaxation tells the two apart. There Gd is trivalent, with its 4f electrons held in the core, so their levels are left out of the gap. Our DFT code has no PAW file of Eu, Gd or Yb with 4f in the core, so VASP calculated these cells. The undoped ones are our DFT code's.", "check_against_measurements": "This method missed its check: for six elements, differences between mean shifts were 0.32 V off, where 0.25 was allowed and predicting no change gives 0.44. That supports a large change's direction, and not its size. The other quantities are unchecked. Measured with Gd alone, in other stacks: about −0.35 V from a cap of unknown dose, though +0.11 V without the gate's silicon overlayer (Caraveo-Frescas et al., Applied Physics Letters, 2012). No measured shift was compared for Zr.", "limits": "There is no silicon channel, gate metal or fixed charge, and the layer was put at the interface by hand. The potentials have no explicit long-range electrostatics. PET-MAD's energies favour large dipoles more than r²SCAN's do, so it probably exaggerates differences between layers. The slab's free faces can set its gap. The melt's height is fixed by an assumed volume for each oxide, which the added thickness mostly repeats.", "note": "This is one small glass. Its step scatters from glass to glass by 0.6 to 1.2 V, depending on the layer, so only the mean of many is a prediction. A state's shares are of its weight inside VASP's PAW spheres, and another division would give other shares.", "zero_of_the_shifts": "The blank only adds HfO₂ to HfO₂, which should shift nothing, yet its vacuum step lies 0.26 ± 0.05 V from that of the stack with no layer, for an unknown cause. So the zero of these shifts is unsure by about that much, and those from the blank were mostly more negative than the measured ones. This layer's mean shift is negative from the blank and positive from the stack with no layer, so the calculation doesn't show which way it moves a threshold.", "threshold_shift_of_all_cells_V": {"mean": -0.244, "standard_error": 0.07, "cells": 128, "mean_from_the_stack_with_no_layer": 0.021}, "r2SCAN": {"vacuum_step_hafnia_less_silica_eV": -0.15, "slab_gap_eV": 4.001, "highest_filled_state_shares": {"O": 0.94, "Si": 0.0, "Hf": 0.05, "Gd": 0.01, "Zr": 0.0}, "lowest_empty_state_shares": {"O": 0.3, "Si": 0.1, "Hf": 0.1, "Gd": 0.36, "Zr": 0.15}, "threshold_shift_V": -1.443, "largest_force_left_eV_per_angstrom": 0.261, "dopants": {"Gd": {"effective_coordination_number": 5.07, "oxygen_bond_angstrom": 2.282, "share_of_its_oxygens_on_Si": 0.28, "share_of_its_oxygens_on_Hf": 0.64}, "Zr": {"effective_coordination_number": 5.53, "oxygen_bond_angstrom": 2.105, "share_of_its_oxygens_on_Si": 0.25, "share_of_its_oxygens_on_Hf": 0.67}}, "Si_O_Si_bridges": 44, "oxygens_on_one_Si": 8, "O_O_bonds": 0}, "structure_from_the_learned_potentials": {"cell_angstrom": [10.5, 10.5, 29.0], "elements": "O O O Si O O Si O O Si Si Si O O Si Si O Si O Si O Si Si Si O O Si O Si O O O Si Si O O Si O O Si O O Si O O O O O O O O O O Si O Si Si O O Si O O O O O O O O Si O O O O O O O Hf Hf Hf Hf Hf Hf O Hf O Hf O O O O Hf O Hf O O O Hf O O Hf O O O O O O Hf Hf O O O O Hf Hf O O O O O O O O O O Hf O O O O O Hf Hf Hf Hf O Hf O Hf O O O O O Hf O O O O O O Gd Gd O Gd Gd O Zr Zr Gd O O O O O Gd", "tags": "100100001000001110111101111100100010100001000010111100110001100001110101211222212111111212221122221122111111212121212111212221212211222212121221111111111111111111111", "positions_angstrom": [[0.308, 7.978, 12.044], [1.394, 6.51, 7.396], [8.62, 4.161, 5.139], [0.353, 6.69, 11.058], [8.257, 10.079, 8.679], [5.277, 7.773, 5.611], [3.845, 8.242, 6.179], [9.301, 0.424, 6.577], [5.366, 8.115, 10.241], [4.896, 7.31, 8.889], [1.675, 0.043, 8.764], [8.517, 4.153, 8.267], [9.757, 8.275, 7.31], [2.667, 0.768, 7.728], [8.311, 10.135, 10.316], [6.917, 2.442, 10.971], [5.533, 2.42, 11.923], [6.628, 7.547, 6.465], [4.088, 6.06, 9.565], [2.533, 0.233, 11.887], [4.085, 1.982, 9.851], [1.379, 4.341, 16.559], [4.367, 3.67, 6.182], [6.459, 7.902, 11.455], [9.772, 10.18, 11.021], [2.144, 3.1, 15.855], [8.197, 5.21, 11.161], [9.691, 5.653, 11.61], [2.022, 5.938, 6.014], [6.277, 7.185, 8.031], [7.714, 8.774, 10.908], [3.202, 4.806, 6.047], [3.911, 0.792, 6.717], [8.727, 9.536, 7.228], [6.492, 2.786, 9.467], [3.847, 7.892, 7.783], [10.317, 9.478, 12.398], [3.892, 2.138, 5.759], [4.679, 3.568, 7.771], [0.535, 7.675, 8.117], [0.061, 2.708, 6.308], [7.735, 3.673, 11.681], [7.195, 4.681, 5.809], [7.486, 8.92, 6.397], [1.434, 8.998, 8.361], [0.747, 5.16, 5.297], [10.29, 4.674, 16.428], [3.81, 9.864, 5.936], [10.485, 7.13, 9.542], [7.569, 0.976, 10.95], [6.128, 8.331, 12.961], [2.832, 1.828, 12.114], [7.202, 4.192, 7.347], [10.064, 4.243, 5.958], [7.059, 6.303, 11.576], [3.437, 5.761, 11.057], [5.148, 2.332, 8.7], [7.341, 6.294, 5.748], [0.371, 0.977, 8.563], [3.956, 2.634, 11.317], [2.209, 10.478, 10.312], [2.702, 7.331, 5.424], [9.688, 4.899, 7.41], [8.979, 2.593, 8.384], [5.714, 4.137, 5.331], [1.823, 6.046, 11.047], [3.572, 4.149, 11.235], [8.254, 5.002, 9.577], [9.943, 1.676, 7.432], [4.177, 6.411, 12.284], [5.21, 1.019, 7.713], [3.738, 9.996, 12.642], [9.933, 0.861, 23.861], [1.179, 1.29, 18.305], [9.859, 7.172, 20.033], [1.184, 3.254, 21.845], [2.936, 4.672, 22.326], [1.183, 2.009, 23.433], [8.189, 7.254, 23.436], [8.087, 8.406, 19.651], [6.436, 4.673, 22.326], [8.031, 3.03, 19.698], [2.649, 10.082, 15.559], [4.767, 8.378, 19.703], [1.163, 6.748, 18.268], [2.96, 5.688, 18.656], [9.938, 4.42, 20.117], [8.195, 8.503, 21.854], [6.395, 4.314, 20.191], [1.185, 5.782, 22.046], [9.936, 9.918, 22.339], [1.187, 8.503, 21.853], [1.108, 2.807, 19.786], [9.97, 9.68, 19.858], [9.939, 8.55, 23.816], [2.935, 8.552, 23.809], [8.185, 2.007, 23.431], [2.933, 3.304, 23.801], [1.434, 4.114, 18.225], [4.709, 3.1, 19.696], [9.934, 3.303, 23.806], [4.684, 0.533, 22.042], [6.409, 7.176, 19.513], [4.153, 8.044, 15.035], [4.328, 1.764, 17.732], [1.854, 9.226, 18.106], [6.304, 0.767, 17.598], [4.167, 3.083, 16.139], [4.687, 5.786, 22.038], [7.821, 9.757, 18.04], [6.432, 3.303, 23.797], [4.516, 1.632, 14.781], [2.933, 9.92, 22.335], [8.686, 3.18, 16.373], [2.94, 6.109, 23.854], [4.269, 7.105, 17.896], [8.187, 0.53, 22.047], [10.019, 1.749, 16.231], [6.297, 1.847, 19.503], [2.971, 7.165, 20.062], [2.934, 0.863, 23.857], [2.413, 5.602, 16.406], [1.182, 0.531, 22.048], [4.682, 3.26, 21.843], [6.434, 9.921, 22.334], [6.45, 9.551, 20.305], [6.436, 6.11, 23.854], [6.494, 2.512, 16.358], [8.19, 3.254, 21.845], [8.187, 5.783, 22.042], [9.794, 0.445, 18.16], [2.986, 0.373, 18.607], [4.683, 2.009, 23.427], [4.688, 7.256, 23.432], [9.935, 6.108, 23.858], [9.936, 4.669, 22.331], [8.214, 1.748, 17.962], [1.186, 7.255, 23.437], [8.169, 4.398, 18.078], [6.438, 8.552, 23.806], [5.084, 4.395, 14.887], [4.686, 8.508, 21.85], [6.432, 0.863, 23.855], [1.196, 8.24, 19.762], [8.461, 7.146, 17.898], [1.157, 10.423, 12.748], [2.991, 1.905, 19.988], [6.274, 10.161, 15.776], [9.802, 1.907, 19.866], [2.957, 9.707, 20.268], [5.354, 6.568, 14.088], [6.38, 5.954, 17.705], [9.553, 9.6, 13.81], [8.023, 8.697, 16.013], [2.628, 7.941, 16.514], [4.769, 9.83, 18.249], [4.428, 9.994, 14.561], [9.84, 5.787, 18.558], [6.362, 2.836, 14.114], [3.015, 4.432, 20.227], [4.532, 4.358, 17.992], [6.805, 6.893, 15.792], [10.061, 9.611, 16.588], [8.267, 3.511, 14.541], [0.583, 0.297, 15.086]]}, "structure_after_r2SCAN": {"cell_angstrom": [10.5, 10.5, 29.0], "elements": "O O O Si O O Si O O Si Si Si O O Si Si O Si O Si O Si Si Si O O Si O Si O O O Si Si O O Si O O Si O O Si O O O O O O O O O O Si O Si Si O O Si O O O O O O O O Si O O O O O O O Hf Hf Hf Hf Hf Hf O Hf O Hf O O O O Hf O Hf O O O Hf O O Hf O O O O O O Hf Hf O O O O Hf Hf O O O O O O O O O O Hf O O O O O Hf Hf Hf Hf O Hf O Hf O O O O O Hf O O O O O O Gd Gd O Gd Gd O Zr Zr Gd O O O O O Gd", "tags": "100100001000001110111101111100100010100001000010111100110001100001110101211222212111111212221122221122111111212121212111212221212211222212121221111111111111111111111", "positions_angstrom": [[0.518, 7.889, 11.991], [1.394, 6.51, 7.396], [8.62, 4.161, 5.139], [0.42, 6.602, 11.019], [8.257, 10.079, 8.679], [5.277, 7.773, 5.611], [3.845, 8.242, 6.179], [9.301, 0.424, 6.577], [5.357, 8.136, 10.218], [4.896, 7.31, 8.889], [1.675, 0.043, 8.764], [8.517, 4.153, 8.267], [9.757, 8.275, 7.31], [2.667, 0.768, 7.728], [8.377, 10.102, 10.312], [6.993, 2.42, 10.914], [5.626, 2.286, 11.844], [6.628, 7.547, 6.465], [4.124, 6.027, 9.544], [2.659, 0.145, 11.839], [4.072, 2.031, 9.84], [1.654, 3.757, 16.253], [4.367, 3.67, 6.182], [6.436, 7.91, 11.426], [9.861, 10.038, 10.951], [2.383, 2.476, 15.546], [8.206, 5.213, 11.135], [9.69, 5.661, 11.595], [2.022, 5.938, 6.014], [6.277, 7.185, 8.031], [7.702, 8.775, 10.899], [3.202, 4.806, 6.047], [3.911, 0.792, 6.717], [8.727, 9.536, 7.228], [6.535, 2.728, 9.416], [3.847, 7.892, 7.783], [10.444, 9.37, 12.335], [3.892, 2.138, 5.759], [4.679, 3.568, 7.771], [0.535, 7.675, 8.117], [0.061, 2.708, 6.308], [7.763, 3.68, 11.615], [7.195, 4.681, 5.809], [7.486, 8.92, 6.397], [1.434, 8.998, 8.361], [0.747, 5.16, 5.297], [10.584, 4.18, 16.111], [3.81, 9.864, 5.936], [10.511, 7.084, 9.528], [7.719, 0.984, 10.957], [6.127, 8.327, 12.939], [2.949, 1.737, 12.14], [7.202, 4.192, 7.347], [10.064, 4.243, 5.958], [7.046, 6.296, 11.591], [3.476, 5.707, 11.039], [5.148, 2.332, 8.7], [7.341, 6.294, 5.748], [0.371, 0.977, 8.563], [4.046, 2.588, 11.355], [2.261, 10.486, 10.27], [2.702, 7.331, 5.424], [9.688, 4.899, 7.41], [8.979, 2.593, 8.384], [5.714, 4.137, 5.331], [1.837, 5.841, 10.975], [3.754, 4.129, 11.347], [8.236, 5.043, 9.547], [9.943, 1.676, 7.432], [4.178, 6.489, 12.202], [5.21, 1.019, 7.713], [3.864, 9.808, 12.439], [10.246, 0.341, 23.522], [1.517, 0.712, 18.072], [10.185, 6.673, 19.716], [1.496, 2.735, 21.507], [3.249, 4.152, 21.988], [1.496, 1.489, 23.094], [8.502, 6.734, 23.098], [8.402, 7.918, 19.334], [6.748, 4.153, 21.987], [8.324, 2.558, 19.408], [2.971, 9.557, 15.33], [5.071, 7.857, 19.384], [1.483, 6.217, 17.932], [3.266, 5.166, 18.335], [10.242, 3.921, 19.798], [8.508, 7.983, 21.515], [6.7, 3.812, 19.862], [1.498, 5.262, 21.707], [10.249, 9.398, 22.0], [1.5, 7.984, 21.514], [1.45, 2.275, 19.478], [10.273, 9.176, 19.589], [10.252, 8.03, 23.477], [3.248, 8.032, 23.47], [8.497, 1.487, 23.092], [3.246, 2.784, 23.463], [1.746, 3.553, 17.908], [5.0, 2.589, 19.391], [10.247, 2.783, 23.468], [4.997, 0.014, 21.704], [6.732, 6.686, 19.196], [4.51, 7.536, 14.89], [4.621, 1.291, 17.462], [2.213, 8.686, 17.836], [6.588, 0.302, 17.375], [4.446, 2.644, 15.88], [4.999, 5.266, 21.699], [8.147, 9.307, 17.746], [6.745, 2.783, 23.458], [4.739, 1.102, 14.625], [3.246, 9.4, 21.997], [8.986, 2.699, 16.166], [3.252, 5.589, 23.516], [4.565, 6.587, 17.612], [8.5, 0.01, 21.708], [10.404, 1.401, 16.269], [6.587, 1.35, 19.243], [3.263, 6.624, 19.753], [3.247, 0.344, 23.519], [2.766, 4.958, 16.072], [1.495, 0.012, 21.71], [4.995, 2.74, 21.504], [6.747, 9.401, 21.996], [6.765, 9.037, 19.968], [6.749, 5.59, 23.515], [6.744, 2.122, 16.19], [8.503, 2.734, 21.506], [8.5, 5.263, 21.704], [10.063, -0.01, 17.956], [3.323, -0.147, 18.316], [4.996, 1.49, 23.088], [5.0, 6.736, 23.094], [10.248, 5.588, 23.52], [10.249, 4.15, 21.992], [8.459, 1.281, 17.703], [1.499, 6.735, 23.099], [8.474, 3.942, 17.798], [6.75, 8.032, 23.468], [5.432, 3.83, 14.566], [4.998, 7.988, 21.512], [6.745, 0.343, 23.517], [1.523, 7.704, 19.454], [8.79, 6.692, 17.58], [1.269, 10.328, 12.672], [3.321, 1.377, 19.695], [6.634, 9.846, 15.457], [10.11, 1.429, 19.549], [3.303, 9.176, 19.949], [5.65, 6.045, 13.859], [6.694, 5.488, 17.375], [9.642, 9.404, 13.715], [8.4, 8.346, 15.657], [2.802, 7.419, 16.175], [5.118, 9.336, 17.946], [4.773, 9.463, 14.3], [10.138, 5.299, 18.252], [6.704, 2.028, 13.988], [3.306, 3.902, 19.895], [4.832, 3.859, 17.692], [7.171, 6.46, 15.411], [10.452, 9.228, 16.351], [8.703, 2.634, 14.274], [1.055, 0.098, 15.032]]}, "run_times": ["melt and quench of 2 cells with the learned potential PET-MAD, 64 runs (165 atoms): 2,067 to 12,737 s each on 4 vCPUs (AMD EPYC, Intel Xeon).", "r²SCAN relaxation in VASP, 128 runs (165 atoms): 1,001 to 4,158 s each on 16 vCPUs (AMD EPYC, Intel Xeon).", "HSE06 single point in VASP, 4 runs (165 atoms): 1,374 to 1,859 s each on 16 vCPUs (AMD EPYC, Intel Xeon)."]}